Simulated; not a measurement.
{"title": "A matched pair for the selective deposition of Ru: Ru(tmm)(CO)₃, with pyridine as the inhibitor, on Ru(0001) and on hydroxylated Si₃N₄", "precursor": "Ru(tmm)(CO)₃ [tricarbonyl(trimethylenemethane)ruthenium]", "inhibitor": "pyridine", "co-reactant": "H₂ [hydrogen]", "series": ["Selective deposition: Ru(tmm)(CO)₃ [tricarbonyl(trimethylenemethane)ruthenium], after each inhibitor, on two surfaces. The first is bare Ru(0001), and the second is β-Si₃N₄(0001) with 6.0 OH and 6.0 NH per nm²", "Selective deposition: Ru(tmm)(CO)₃ [tricarbonyl(trimethylenemethane)ruthenium], after pyridine, on two surfaces. The first is bare Ru(0001), and the second is each member in turn"], "method": "Plane-wave PAW DFT, on periodic slabs. Learned potentials quenched any glass and proposed the poses and paths, and r²SCAN+rVV10 refined the lowest, so it gives the structures, bond lengths and charges. The other functionals' energies are single points on those structures, with hybrids only where the slab has a gap. A lower pose or path may exist, and only a few sorts of first reaction were searched. On a layer those were up to three sorts at what is left of the surface, and one attack on the inhibitor.", "known_errors": "Such calculations failed our test of whether they predict a measured selectivity. A kinetic rule, which we fixed beforehand, turned their energies into a call of growth on one surface, on the other, or with no selectivity. It was right for 22 of 50 published cases (44%), where always saying “no selectivity” is right for 25. Of the 25 selective cases it got 6 and had 3 backwards, and it called 9 of the other 25 selective. Where all the functionals agreed it was right for 19 of 38. On 24 further cases it got 11, as does that same guess. This tests the slabs, the energies and that rule together, and says nothing of any one energy's accuracy. The simpler comparisons of rates that are given here weren't tested themselves, and neither they nor the methods' agreement should be read as a forecast of whether or where a film grows. Each surface is one small, ideal patch, which is taken to stay as it is. A rate is that of the most reactive site that was found, however scarce, so a face with few such sites can seem as reactive as one with many. Steps, grain boundaries, dirt, later reactions, the precursor's decomposition in the gas and the growth of nuclei are left out, so a ratio of first steps' rates isn't a film's selectivity. This method's transition states missed our check against measurements: r²SCAN+rVV10 put 18 of 19, mostly of small molecules on silicon and metals, lower against the gas than experiments do, and was off by 0.38 eV on average (76% of their mean size, or 3.7 decades in a rate at 250 °C), and rev-vdW-DF2 by 0.30 eV (59%). A second check judged r²SCAN+rVV10's mean errors by pass marks that we fixed beforehand. Its measurements are mostly of small molecules, and its desorptions mostly of weakly bound ones, near 200 K. The 55 free-energy barriers to desorption from metals were 22% off, mostly too high, which passes, but is no better than guessing one value for all (rev-vdW-DF2 was 30% off, mostly too low, and misses). Without Au and Ag r²SCAN+rVV10's error is 32%, which would miss. The 31 on bare oxides and graphite were 18% off, which passes (rev-vdW-DF2 was 29% off, and misses). The 20 prefactors of desorption were 1.5 decades off, mostly too high, which only just passes, but is no better than guessing one value for all. The 16 free-energy barriers to a first reaction on metals were 26% off, mostly too low, which misses (rev-vdW-DF2 was 26% off, mostly too low, and misses). The 14 free-energy barriers to a layer's decomposition on metals were 51% off, mostly too high, which misses, and is no better than guessing one value for all (rev-vdW-DF2 was 50% off, and misses). The worst was four times too high, in a perfect layer that left its fragments no free site, and 3 more layers gave no value. The 10 chances that a precursor reacts at a collision were 4.2 decades off, too high in 8, which misses, and is no better than guessing one value for all (rev-vdW-DF2 was 4.0 decades off, too high in 8, and misses). About half of those references are our estimates from the dose that saturates a face, whereas the calculation is for its best site. The 12 chances that H₂ or CH₄ reacts at a collision with a metal were 1.6 decades off, too high in 12, which passes (rev-vdW-DF2 was 1.0 decades off, too high in 10, and passes). The 43 full layers' densities were 27% off, which misses. On metals the outcome was right for 42 of 43 molecules that react on heating, and 18 of 27 that leave whole, which misses. Another 5 of its slowest cases hadn't ended. No rate was checked for a precursor of Mo, Ru or Hf, on a native oxide, or for any precursor on a layer. The hydroxylated Si₃N₄ slab isn't in its lowest form. The values here count from the slab as it was prepared, unless they say otherwise.", "definitions": "Energies are electronic ones, in eV, with no zero-point term. A binding energy, a top and a reaction energy count from the surface and the molecule apart, and are negative where they lie lower. A reaction's top is its highest saddle, or what stands in for one, and its products may lie higher still. Its barrier is that top above the whole molecule's bound state, as it's given. No barrier was searched between that state and the gas or a path's start, so the desorption barrier is taken as the binding's size. A reaction's values are those of the site where its path was followed, and its product may lie lower at another. A table of the fastest reaction's rates takes each method's own fastest at each temperature. But on a layer each reaction's way in from the gas was followed too, and gives the top where it's the harder step. A layer's loss counts from the intact layer, with any co-reactant apart. It's that of one of the better-held molecules, so a weaker one may go sooner, and the last ones later. A method that has no value for it is given r²SCAN+rVV10's in the fates. Those and the uptakes are a freshly dosed layer's, before any co-reactant. A star marks what is bound to the surface, and ·H a molecule or ligand that has taken up a hydrogen.", "rates": {"about": "Rates are by transition-state theory, from each named method's energies on r²SCAN+rVV10's structures, with a value for each temperature. The spread is the range of the methods' logarithms. rev-vdW-DF2 and optB88-vdW are close kin, so their agreement shows little. Gases are ideal, with their translation, rigid rotation, symmetry number and spin. Calculated vibrations are r²SCAN+rVV10's harmonic ones, of the whole molecule and of the surface's light atoms that it engages. A small imaginary one counts as real, and any under 50 cm⁻¹ is raised to that. Estimated vibrations come from a rule of ours, which turns a gas's rigid motions into soft vibrations and is fitted to calculated ones, so their prefactors are only typical ones. On 919 calculated states, most of them outside that fit, it misses the free energy's thermal part by 12% on average (about 13-fold in a rate at 280 °C), and by far more with bulky ligands, so it's shifted to match a like calculated state where there is one. For a bulky precursor that is bonded or reacting on an insulator's layer, that shift instead comes from fits of ours to how tightly its structure is held, made on about 4,000 calculated states. With each face left out in turn, they miss those states' thermal part by 5% on average (about threefold in a rate at 250 °C). They're less sure in the most crowded states, and at a top that is no saddle. On a conductor's layer the same fits are used, and are less sure, since they were made on insulators. They're corrected there by half of their mean miss on the clean face, for that precursor or else for others. Every site is taken to cover 0.2 nm², to match the calculated one, to ignore its neighbours and to trap each molecule that strikes it while it's empty. Desorption follows from that by detailed balance. “At once” marks a constant over kT/h, about 10¹³ s⁻¹, where this theory fails and no spread is given. A reaction's rate is how fast an unreacted site is converted for good, if that were its only reaction. A product can fall back until its by-product leaves, or until a further step uses it up, which is assumed to take a second. Only the time that a site spends unreacted is counted, so a rate can exceed that step's. A layer's group that leaves as a molecule counts as lost only once it's in the gas. An H atom that splits off an arriving molecule on a metal is assumed not to return. The rate includes the wait for a molecule, so it can't exceed the collisions, and methods that all reach that limit may still differ on the barrier. Tunnelling, other conformers and a weakly bound molecule's free gliding are left out, so the spread isn't the whole error. These are single steps on an ideal face, and not rates of growth.", "celsius": [150, 250, 350], "pressures_Pa": {"precursor": 10, "inhibitor": 100, "co-reactant": 100}}, "surfaces": {"Ru(0001)": {"is": "bare Ru(0001)", "work_function_eV": {"r²SCAN+rVV10": 5.15}}, "hydroxylated Si₃N₄": {"is": "β-Si₃N₄(0001) with 6.0 OH and 6.0 NH per nm²", "note": "The crystal's own narrow channels run straight through the slab, to its held back. Its lowest empty level lies at its back.", "slab's_band_edges_from_the_vacuum_eV": {"r²SCAN+rVV10": {"highest_filled": -6.61, "lowest_empty": -1.92}, "HSE06-D3(BJ)": {"highest_filled": -7.25, "lowest_empty": -2.17}}}}, "precursor_on_the_clean_surfaces": {"Ru(0001)": {"cell": "1.01 nm², 64 atoms before the gas, 3×3 k-points and 540 eV", "doubts": ["Some of these results are doubtful; see the notes after them."], "whole_molecule": {"held_by": "10 bonds between its C and the face's Ru, 3 bonds between its Ru and the face's Ru and 1 bond between its O and the face's Ru", "shortest_distances_Å": {"its C to the face's Ru": 2.0, "its Ru to the face's Ru": 2.66, "its O to the face's Ru": 2.19}, "its_most_stretched_bond": "Ru–C, by 61%", "bader_charge_of_the_bound_molecule_e": -1.39, "binding_energy_eV": {"r²SCAN+rVV10": -4.17, "rev-vdW-DF2": -3.54, "optB88-vdW": -3.2, "spread": "0.97 eV (23%)"}, "vibrations": "calculated", "desorption": {"log10_prefactor_per_second_at_250_C": 18.9, "log10_rate_constant_per_second": {"r²SCAN+rVV10": [-32.3, -22.5, -15.8], "rev-vdW-DF2": [-24.7, -16.3, -10.7], "optB88-vdW": [-20.7, -13.1, -8.0], "spread": [11.6, 9.4, 7.8]}}}, "fastest_reaction_by_r²SCAN+rVV10_at_250_C": {"equation": "Ru(tmm)(CO)₃ → C₇H₅O₃Ru* + H*, by C–H scission", "doubts": ["Its top is the highest structure on the lowest way through all that DFT's search calculated, and may be no true saddle.", "Some of these results are doubtful; see the notes after them."], "sort": "scission of one of its C–H bonds", "lengths_at_its_top_Å": {"C–H, parting": 1.57}, "bader_charge_of_the_gas's_atoms_at_its_end_e": -1.74, "reaction_energy_eV": {"r²SCAN+rVV10": -4.55, "rev-vdW-DF2": -3.88, "optB88-vdW": -3.49, "spread": "1.06 eV (23%)"}, "vibrations": "calculated", "log10_prefactor_per_second_at_250_C": 13.1, "notes_on_the_results": {"doubts": ["An approximate top stands in for its transition state, so its rate is rough."]}}, "other_reactions": [{"equation": "Ru(tmm)(CO)₃ → Ru(tmm)(CO)₂* + CO*", "doubts": ["Some of these results are doubtful; see the notes after them."], "r²SCAN+rVV10": {"reaction_energy_eV": -4.26}, "notes_on_the_results": {"doubts": ["At 250 °C its product mostly falls back.", "Its top has no imaginary vibration among the atoms that were moved, so it's very flat, or needs more of the face to move.", "Its reaction energy is that of a lower form of the product, to which no way was calculated."]}}], "notes_on_the_results": {"doubts": ["The bound molecule has a bond far longer than in the gas (Ru–C, by 61%), so it's only loosely called whole. Its binding, and the barriers that count from it, are those of a molecule that has already opened or partly come apart."]}}, "hydroxylated Si₃N₄": {"cell": "1.50 nm², 150 atoms before the gas, 1×1 k-points and 540 eV", "whole_molecule": {"held_by": "no bond or hydrogen bond, going by distances", "shortest_distances_Å": {"its O to the face's H": 2.45}, "bader_charge_of_the_bound_molecule_e": -0.01, "binding_energy_eV": {"r²SCAN+rVV10": -0.66, "rev-vdW-DF2": -0.5, "optB88-vdW": -0.7, "HSE06-D3(BJ)": -0.64, "ωB97M-V": -0.71, "spread": "0.21 eV (32%)"}, "vibrations": "calculated", "desorption": {"log10_prefactor_per_second_at_250_C": 17.3, "log10_rate_constant_per_second": {"r²SCAN+rVV10": [10.7, 12.0, 12.8], "rev-vdW-DF2": [12.6, "at once", "at once"], "optB88-vdW": [10.2, 11.6, 12.5], "HSE06-D3(BJ)": [11.0, 12.2, 13.0], "ωB97M-V": [10.2, 11.6, 12.5], "spread": [2.4, null, null]}}}, "fastest_reaction_by_r²SCAN+rVV10_at_250_C": {"equation": "O–H* + Ru(tmm)(CO)₃ → O–Ru(CO)₃(tmm·H)*", "doubts": ["Some of these results are doubtful; see the notes after them."], "sort": "addition of the face's O–H to its tmm ligand and its Ru", "lengths_at_its_top_Å": {"O–H, parting": 1.52, "H–C, forming": 1.27, "Ru–O, forming": 3.11}, "bader_charge_of_the_gas's_atoms_at_its_end_e": 0.7, "reaction_energy_eV": {"r²SCAN+rVV10": -0.9, "rev-vdW-DF2": -0.72, "optB88-vdW": -1.0, "HSE06-D3(BJ)": -0.86, "ωB97M-V": -0.98, "spread": "0.28 eV (31%)"}, "vibrations": "calculated", "log10_prefactor_per_second_at_250_C": 12.6, "notes_on_the_results": {"doubts": ["A path with a saddle 0.35 eV lower was passed over, for its poorer product or its other stages.", "Its reaction energy is that of a lower form of the product, to which no way was calculated."]}}, "other_reactions": [{"equation": "Ru(tmm)(CO)₃ → Ru(tmm)(CO)₂* + CO", "r²SCAN+rVV10": {"reaction_energy_with_the_by_product_in_the_gas_eV": 0.86}}]}}, "inhibitor_on_the_clean_surfaces": {"Ru(0001)": {"cell": "1.01 nm², 64 atoms before the gas, 3×3 k-points and 510 eV", "whole_molecule": {"held_by": "1 bond between its N and the face's Ru and 4 bonds between its C and the face's Ru", "shortest_distances_Å": {"its N to the face's Ru": 2.08, "its C to the face's Ru": 2.15}, "its_most_stretched_bond": "C–N, by 4%", "bader_charge_of_the_bound_molecule_e": -0.53, "binding_energy_eV": {"r²SCAN+rVV10": -2.79, "rev-vdW-DF2": -2.39, "optB88-vdW": -2.14, "spread": "0.65 eV (23%)"}, "vibrations": "calculated", "desorption": {"log10_prefactor_per_second_at_250_C": 17.9, "log10_rate_constant_per_second": {"r²SCAN+rVV10": [-15.4, -9.0, -4.7], "rev-vdW-DF2": [-10.6, -5.1, -1.4], "optB88-vdW": [-7.6, -2.7, 0.6], "spread": [7.8, 6.3, 5.3]}}}, "fastest_reaction_by_r²SCAN+rVV10_at_250_C": {"equation": "pyridine → C₅H₄N* + H*, by C–H scission", "doubts": ["Some of these results are doubtful; see the notes after them."], "sort": "scission of one of its C–H bonds", "lengths_at_its_top_Å": {"C–H, parting": 1.62}, "bader_charge_of_the_gas's_atoms_at_its_end_e": -0.96, "reaction_energy_eV": {"r²SCAN+rVV10": -2.65, "rev-vdW-DF2": -2.24, "optB88-vdW": -1.93, "spread": "0.72 eV (27%)"}, "vibrations": "calculated", "log10_prefactor_per_second_at_250_C": 12.8, "notes_on_the_results": {"doubts": ["By r²SCAN+rVV10 at 250 °C its H could return within a second, so its rate holds only if that H is carried off."]}}}, "hydroxylated Si₃N₄": {"cell": "1.50 nm², 150 atoms before the gas, 1×1 k-points and 540 eV", "whole_molecule": {"held_by": "1 hydrogen bond between its N and the face's H", "shortest_distances_Å": {"its N to the face's H": 1.6}, "bader_charge_of_the_bound_molecule_e": 0.09, "binding_energy_eV": {"r²SCAN+rVV10": -0.8, "rev-vdW-DF2": -0.77, "optB88-vdW": -0.89, "HSE06-D3(BJ)": -0.83, "ωB97M-V": -0.76, "spread": "0.13 eV (16%)"}, "vibrations": "calculated", "desorption": {"log10_prefactor_per_second_at_250_C": 16.4, "log10_rate_constant_per_second": {"r²SCAN+rVV10": [8.0, 9.6, 10.7], "rev-vdW-DF2": [8.3, 9.9, 10.9], "optB88-vdW": [6.9, 8.8, 10.0], "HSE06-D3(BJ)": [7.6, 9.3, 10.4], "ωB97M-V": [8.4, 9.9, 10.9], "spread": [1.5, 1.1, 0.9]}}}, "reactions": "None was found, of the sorts that are searched."}}, "inhibitor_layers": {"Ru(0001)": {"form": "a layer of C₅H₄N from pyridine, held by C–Ru and N–Ru bonds (pyridine → C₅H₄N* + ½ H₂)", "molecules_in_the_cell": 8, "molecules_per_nm2": 5.1, "height_Å": 5.2, "bonds_to_the_face": {"N–Ru": {"for_each_molecule": 1.2, "mean_Å": 2.16}, "C–Ru": {"for_each_molecule": 1.4, "mean_Å": 2.13}}, "share_of_the_face_hidden_from_above": 0.98, "widest_opening_from_above_Å": 0.4, "widest_opening_with_one_missing_Å": 1.7, "energy_of_adding_the_first_eV": {"r²SCAN+rVV10": -1.98, "rev-vdW-DF2": -1.7, "optB88-vdW": -1.46, "spread": "0.52 eV (26%)"}}, "hydroxylated Si₃N₄": {"no_layer": "No layer was built, since by r²SCAN+rVV10 the whole molecule leaves within a second even at 100 °C, and no reaction that was found would leave a lasting product within an hour at 1 kPa and up to 400 °C."}}, "precursor_on_a_full_layer": {"Ru(0001)": {"cell": "1.57 nm², with 180 atoms in the slab and its layer, 2×2 k-points and a cutoff of 540 eV", "whole_molecule": {"held_by": "no bond or hydrogen bond, going by distances", "shortest_distances_Å": {"its C to an inhibitor's H": 2.53}, "height_of_its_Ru_above_the_undisturbed_layer's_highest_heavy_atom_Å": 3.6, "bader_charge_of_the_bound_molecule_e": 0.0, "binding_energy_eV": {"r²SCAN+rVV10": -0.44, "rev-vdW-DF2": -0.37, "optB88-vdW": -0.56, "spread": "0.19 eV (43%)"}, "vibrations": "estimated", "desorption": {"log10_rate_constant_per_second": {"r²SCAN+rVV10": ["at once", "at once", "at once"], "rev-vdW-DF2": ["at once", "at once", "at once"], "optB88-vdW": [12.2, "at once", "at once"]}}}}}, "precursor_on_a_layer_with_one_molecule_missing": {"Ru(0001)": {"cell": "1.57 nm², with 170 atoms in the slab and its layer, 2×2 k-points and a cutoff of 540 eV", "whole_molecule": {"held_by": "no bond or hydrogen bond, going by distances", "shortest_distances_Å": {"its O to an inhibitor's H": 2.5}, "height_of_its_Ru_above_the_undisturbed_layer's_highest_heavy_atom_Å": 2.9, "bader_charge_of_the_bound_molecule_e": -0.03, "binding_energy_eV": {"r²SCAN+rVV10": -0.4, "rev-vdW-DF2": -0.25, "optB88-vdW": -0.47, "spread": "0.22 eV (55%)"}, "vibrations": "estimated", "desorption": {"log10_rate_constant_per_second": {"r²SCAN+rVV10": ["at once", "at once", "at once"], "rev-vdW-DF2": ["at once", "at once", "at once"], "optB88-vdW": ["at once", "at once", "at once"]}}}, "notes_on_the_results": {"doubts": ["The search met a form of the layer that lies 0.22 eV below the one that it was given, and its energies count from that."]}}}, "comparison": {"about": "These are calculated steps on ideal slabs, and no forecast of whether or where a film grows, even where the methods agree. A rule that we built on such steps called 22 of 50 published cases of selective deposition rightly (44%), where always saying “no selectivity” gets 25. What follows comes from the same states as the rates above. The precursor's uptake is how often an empty site gains it for at least a second. Where the bound molecule stays that long, every collision is assumed to count, less any that a calculated saddle before that state turns back. Otherwise it's the collisions times the chance of its likeliest reaction that leaves its central atom there. It has a range where a product can fall back or carry that atom off, or where the whole molecule, if it ignored its neighbours, would fill most sites but leaves within a second, as the further step that uses that state up takes a second or no time. Where r²SCAN+rVV10 has a by-product leave within that second, its calculated exit is the further step, and gives no range. By our own criterion the inhibitor stays where a lone molecule takes the layer's form within 100 s at 100 Pa, and then can't return to the gas within a second. A form that loses an H to a metal, or an acidic one to a bare metallic nitride's N or a metal's adsorbed O (whose hop to the metal is assumed), stays instead unless it's over 0.2 eV uphill in free energy, with that H adsorbed or gone as H₂ at 0.1 Pa, and always where we lack the H's energy. The layer is then taken to be complete, unless heat removes one of its molecules, or takes one over the top of a scission on a metal (other than a β hydrogen's), within a second, which may only thin it, and the precursor then has no rate. Nor has it where a form that wouldn't last crosses such a top, or loses one of two fragments other than H, sooner than it returns to the gas. Otherwise, where no form stays the surface is taken to be clean, though a few molecules may still break there, and where only another form does, whose layer wasn't calculated, the precursor has no rate. A layer is full by our own cut-off on what a further molecule gains, and a missing molecule's site is as it was before the inhibitor came. Further bonds, cross-links and reactions of a molecule's leftover ligands are left out, and only a few sorts of loss were searched. A form that has given off a by-product is assumed not to return, though on a hydroxylated oxide it might, by taking a neighbouring OH's proton.", "the_inhibitor's_fate": {"Ru(0001)": {"note": "These leave out its decomposition, which has no calculated rate.", "r²SCAN+rVV10": ["stays unless it decomposes", "stays unless it decomposes", "stays unless it decomposes"], "rev-vdW-DF2": ["stays unless it decomposes", "stays unless it decomposes", "stays unless it decomposes"], "optB88-vdW": ["stays unless it decomposes", "stays unless it decomposes", "stays unless it decomposes"]}, "hydroxylated Si₃N₄": {"r²SCAN+rVV10": ["doesn't stay", "doesn't stay", "doesn't stay"], "rev-vdW-DF2": ["doesn't stay", "doesn't stay", "doesn't stay"], "optB88-vdW": ["doesn't stay", "doesn't stay", "doesn't stay"], "HSE06-D3(BJ)": ["doesn't stay", "doesn't stay", "doesn't stay"], "ωB97M-V": ["doesn't stay", "doesn't stay", "doesn't stay"]}}, "log10_of_the_precursor's_uptake_on_Ru(0001)_over_that_on_hydroxylated Si₃N₄": {"without the inhibitor": {"r²SCAN+rVV10": [14.7, 12.8, 11.8], "rev-vdW-DF2": [14.9, 13.0, "11.6 to 13.1"], "optB88-vdW": [12.8, 11.3, 10.9], "spread": [2.1, 1.7, 2.2]}}, "at_250_C": {"the inhibitor": "By r²SCAN+rVV10, on Ru(0001) the inhibitor stays unless it decomposes, and on hydroxylated Si₃N₄ it doesn't stay. On Ru(0001) no rate is given for the layer's loss by heat or H₂. The film's own surface is like Ru(0001), so in this model further doses of the inhibitor would fare on the film as they do there.", "without the inhibitor": "By r²SCAN+rVV10, on Ru(0001) the precursor binds by 4.2 eV and stays, and is assumed to be taken up at every collision, which is an upper limit, as any barrier on its way in is left out. On Ru(0001) its bound state already has a bond far longer than in the gas, and so is partly reacted. On hydroxylated Si₃N₄ the precursor is taken up by reacting (O–H* + Ru(tmm)(CO)₃ → O–Ru(CO)₃(tmm·H)*), at about 10^-9 s⁻¹. On hydroxylated Si₃N₄ that reaction may have an easier way than the one that is given, so the rate may be too low. Its calculated uptake is at least tenfold faster on Ru(0001) by all 3 methods."}}, "run_times": {"about": "Measured hours of all the calculations that this pair draws on, most of which other records share. A card is a GPU.", "programs": ["dft", "dft", "PET-MAD-S 1.6.0", "dft-python", "simple-dftd3 1.7"], "r²SCAN+rVV10": {"core_hours": 1345.14}, "rev-vdW-DF2": {"core_hours": 215.13}, "optB88-vdW": {"core_hours": 217.28}, "HSE06-D3(BJ)": {"core_hours": 1.19, "card_hours": 0.06}, "ωB97M-V": {"core_hours": 5.87, "card_hours": 0.13}, "searches, and other runs": {"core_hours": 530.06, "card_hours": 0.2}}}